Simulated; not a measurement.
{"formula": "Cs2Ga2TeS3", "space_group": "Cm", "property": "Bader charges", "method": {"name": "r²SCAN+rVV10, with Bader's analysis of the density", "program": "our DFT code", "known_error": "In our tests on over 100 crystals, our DFT code's and VASP's mean charges of an element differed by 0.01 e in the median, and by about 0.3 e at most, in perchlorates, where our DFT code's match a calculation with all the electrons."}, "notes": ["A Bader charge is not an oxidation state: in a salt it's usually smaller, and in an alloy it also counts how the atoms share the space.", "Our own script averages the atoms' charges, and gives any maximum of the density on a bond between two like atoms of a non-metal or metalloid to those atoms.", "The values leave out spin–orbit coupling.", "The remaining notes are on the crystal's structure and ground state.", "The gap in r²SCAN+rVV10 is typically 20 to 30% too narrow, by our tests.", "With spin–orbit coupling a gap in r²SCAN+rVV10 is usually too narrow, so it needn't be nearer the real one than the gap without."], "values": {"mean_charges_e": {"Cs": 0.83, "Ga": 1.15, "Te": -0.78, "S": -1.06}, "mean_basin_volumes_Å3": {"Cs": 39.9, "Ga": 13.5, "Te": 49.4, "S": 35.5}}, "structure": {"cell": {"a": 8.707, "b": 11.965, "c": 6.106, "beta": 124.24}, "sites": [["Cs", "4b", 0, 0.1956, 0], ["Ga", "2a", 0.4966, 0, 0.7075], ["Ga", "2a", 0.5035, 0, 0.2259], ["Te", "2a", 0.208, 0, 0.7352], ["S", "2a", 0.7298, 0, 0.1444], ["S", "4b", 0.0115, 0.3543, 0.4779]], "relaxed_in": "r²SCAN+rVV10", "starting_structure": "a calculated one from the Open Quantum Materials Database"}, "ground_state": {"method": "r²SCAN+rVV10", "program": "our DFT code", "energy_above_hull_meV_per_atom": 37, "magnetic_order": "none"}, "notes_on_the_results": {"notes": ["The remaining notes are on the crystal's structure and ground state.", "The crystal's relaxation began in space group P1 with 8 atoms in the primitive cell, and ended within 0.03 Å of the higher symmetry of space group Cm."]}, "run_times": {"this_property": ["Our DFT code, r²SCAN+rVV10 single point with Bader charges (8 atoms, 150 k-points): 22 s on 16 vCPUs (Intel Xeon)."]}}